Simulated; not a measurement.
{"step": "Ir(acac)* + O* → Ir(CH3C(O)CHC(CH2)O)* + OH*", "abbreviations": {"acac": "acetylacetonate, C5H7O2"}, "face": "Ir(100)", "about": "Part of a network of reactions for the thermal atomic layer deposition of Ir on itself. The slab was cut from the crystal at rev-vdW-DF2's lattice (a = 3.859 Å), and is 7.7 Å thick, with its lowest 60% of atoms held. In rev-vdW-DF2 its surface energy is 22% above that of the lowest face that was tried, (111). In rev-vdW-DF2's tests of this slab with Cl, CO and an adatom, a finer k-mesh than the energies' moved an energy of adsorption by up to 0.009 eV (0.5%), a wider cell (where the site was the same) by 0.02 eV (0.9%), and more held layers by 0.06 eV (3.3%), where the percentages are of those energies' mean size. This face is as it was cut. A real clean Ir(100) takes on a denser, nearly hexagonal top layer, which many adsorbates undo, and which wasn't calculated.", "method": "Plane-wave PAW DFT in our DFT code. rev-vdW-DF2 made the structures and vibrations, from starts that learned potentials proposed, and r²SCAN+rVV10, optB88-vdW and RPBE are single points on those structures. optB88-vdW is close kin to rev-vdW-DF2, so their agreement shows little, and RPBE has no dispersion, so it binds large fragments too weakly. A star marks what is adsorbed. Each fragment is alone in its cell on a clean face, where a film that grows is crowded and rough. Energies are electronic, with no zero-point energy unless they say so. The slab is Ir80, with its lowest 48 atoms held, in a cell of 1.19 nm² by 27.5 Å, with a dipole correction. Its k-mesh is 2×2 shifted for structures and 3×3 shifted for energies, which are extrapolated from a Gaussian smearing of 0.2 eV. Each energy had a search for lower electronic states. rev-vdW-DF2's also tested for a magnet, and the other methods have spin only where it found one. Wavenumbers are with the slab held still, so by the reduced mass the stretch of a bond to one of its atoms is too low, by up to about half where that atom is much the lighter. Reactants and products are each at their lowest found, and apart, from runs that aren't among those timed here. Atoms count as bonded within 1.22 times the sum of their covalent radii plus 0.1 Å, and hollows of different stacking aren't told apart.", "search": "The learned potential PET-MAD began 18 scans and 40 guesses with the bonds half made, and refined the lowest, which it also tried at 24 other places. Another learned potential climbed from 32 copies of the lowest tops. DFT tried 4 of the lowest paths, and a lower one may exist. Moves between sites and conformers are taken to be faster than the step. One calculator jumped between all these structures, which is the likely cause of any warning on its trajectory's energy.", "known_errors": ["Against 15 barriers of small molecules on Ru, Rh, Ir and NiAl, derived from measurements (three are those of functionals that match molecular beams, one of them RPBE), the mean absolute error was 0.41 eV (46% of the mean size) in rev-vdW-DF2, 0.50 (55%) in r²SCAN+rVV10, 0.35 (39%) in optB88-vdW and 0.16 (18%) in RPBE. On average rev-vdW-DF2 put the 7 from the gas 0.56 eV (77%) too low, the 5 splittings on the surface 0.29 eV (31%) too low and the 3 recombinations 0.28 eV (22%) too high. In rev-vdW-DF2, 29 differences between them of over 0.2 eV (0.87 on average) were 58% off, and 86% had the right sign. So rev-vdW-DF2 missed our pass mark (0.2 eV and 25%, with differences under 50% off and 85% right in sign). RPBE met it. Trends between faces are barely tested. No measured case had a halogen, a precursor or a large ligand, or was on Mo or a silicide.", "In all 26 whole reactions that were checked against tabulated enthalpies (of metal halides, carbonyls and RuO₄), all four methods put the way from the gaseous precursor to the film too far uphill, by a mean 1.6 to 1.9 eV a molecule (47% to 57% of the mean size). Their spread doesn't show this error, and how it's shared among the steps is unknown.", "A random 162 steps were searched again on PET-MAD alone, about three times as hard and from another seed. In rev-vdW-DF2 its top was over 0.1 eV lower (about 14% of a typical barrier) in 24, and that much higher in 11. Only 10 of the lower ones were converged saddles that lead to the products, and those were at most 0.5 eV lower.", "As a test of the program alone, VASP made r²SCAN+rVV10 single points on the same structures for 1099 steps of smaller fragments without spin. Its barriers differed from our DFT code's by a mean 0.004 eV (0.6% of their mean size), and by at most 0.03."], "outcome": "The top is a saddle that was converged on DFT's forces, with a negative curvature along its mode. DFT relaxations from its two sides gave the structures before and after it. Those could stop at 0.05 eV/Å, so either may be a shelf and no true minimum.", "top_above_the_reactants_eV": {"rev-vdW-DF2": 0.95, "r²SCAN+rVV10": 0.94, "optB88-vdW": 0.95, "RPBE": 0.93, "range": "0.02 eV, 2% of their mean size (0.01 eV without RPBE)"}, "reaction_energy_eV": {"rev-vdW-DF2": -0.52, "r²SCAN+rVV10": -0.67, "optB88-vdW": -0.52, "RPBE": -0.47, "range": "0.20 eV, 37% of their mean size (0.15 eV without RPBE)", "signs": "agree"}, "rates": {"about": "By transition-state theory, at kT/h over the highest in free energy of the top and the two sides, with no tunnelling, diffusion or count of equivalent paths. Where two fragments meet, a constant is per site, and is to be multiplied by both coverages. The adsorbate's atoms vibrate harmonically on a rigid slab, with imaginary modes and those under 50 cm⁻¹ raised to that, which understates the entropy of what is loosely bound.", "°C": [200, 300, 400], "forward": {"rev-vdW-DF2_zero_point_change_to_the_top_eV": -0.12, "rev-vdW-DF2_prefactor_over_the_top_at_300_°C_per_s": "2.9e+12", "log10_rate_constant_per_s": {"rev-vdW-DF2": [3.6, 5.1, 6.2], "r²SCAN+rVV10": [3.7, 5.2, 6.3], "optB88-vdW": [3.6, 5.2, 6.3], "RPBE": [3.8, 5.3, 6.4], "range": [0.2, 0.2, 0.2], "range_without_RPBE": [0.1, 0.1, 0.1]}}, "backward": {"rev-vdW-DF2_zero_point_change_to_the_top_eV": -0.15, "rev-vdW-DF2_prefactor_over_the_top_at_300_°C_per_s": "2.7e+12", "log10_rate_constant_per_s": {"rev-vdW-DF2": [-1.7, 0.8, 2.5], "r²SCAN+rVV10": [-3.1, -0.4, 1.5], "optB88-vdW": [-1.6, 0.9, 2.6], "RPBE": [-0.9, 1.4, 3.1], "range": [2.2, 1.8, 1.6], "range_without_RPBE": [1.5, 1.3, 1.1]}}}, "in_rev-vdW-DF2": {"apart": {"Ir(acac)*": "Ir to 4 Ir; C to 1 Ir (×3); O to 1 Ir", "O*": "O to 2 Ir", "Ir(CH3C(O)CHC(CH2)O)*": "Ir to 4 Ir; C to 1 Ir (×2); O to 2 Ir", "OH*": "O to 2 Ir"}, "along_the_path": {"before": {"eV_against_the_top_on_the_structures_mesh": -0.36, "parting_C2–H4_Å": 1.11, "forming_H4–O16_Å": 1.92, "bonded": "Ir to 4 Ir; C to 1 Ir (×2); O to 2 Ir (×2)"}, "top": {"eV_against_the_top_on_the_structures_mesh": 0.0, "parting_C2–H4_Å": 1.38, "forming_H4–O16_Å": 1.2, "bonded": "Ir to 4 Ir; C to 1 Ir (×2); O to 2 Ir (×2)"}, "after": {"eV_against_the_top_on_the_structures_mesh": -0.15, "parting_C2–H4_Å": 1.92, "forming_H4–O16_Å": 1.0, "bonded": "Ir to 4 Ir; C to 1 Ir (×2); O to 2 Ir (×2)"}}, "at_the_top": {"bonds_to_the_slab_Å": {"Ir1–Ir(s)": [2.51, 2.53, 2.55, 2.64], "C8–Ir(s)": [2.19], "C10–Ir(s)": [2.15], "O15–Ir(s)": [2.13, 2.23], "O16–Ir(s)": [2.02, 2.02]}, "own_bonds_Å": {"C2–H4": 1.38, "C2–C6": 1.41, "Ir1–O7": 2.0, "C6–O7": 1.32, "C6–C8": 1.5, "C8–C10": 1.49, "C10–C11": 1.51, "C10–O15": 1.36, "H4–O16": 1.2}, "bader_charge_e": -1.04, "bader_charges_e": {"Ir1": 0.25, "C2": -0.14, "C6": 0.66, "O7": -1.05, "C8": -0.11, "C10": 0.5, "C11": 0.03, "O15": -0.96, "O16": -0.88}, "work_function_eV": {"clean": 5.81, "with_it": 4.9}, "d_band_centre_of_the_bonded_atoms_when_clean_eV": -2.02, "largest_move_of_a_slab_atom_Å": 0.17, "wavenumbers_cm-1": "1121i 84 95 102 122 150 158 180 197 222 227 269 324 328 358 371 400 468 491 550 599 624 647 677 788 866 934 964 975 996 997 1114 1164 1212 1238 1272 1275 1345 1374 1414 1417 1466 2918 2970 2999 3017 3038 3113", "structure_Å": "Ir1 0.00 0.00 1.72; C2 -2.66 2.43 3.46; H3 -3.68 2.73 3.75; H4 -2.61 3.27 2.37; H5 -1.86 2.77 4.12; C6 -2.51 1.15 2.89; O7 -1.38 0.50 3.08; C8 -3.67 0.57 2.15; H9 -4.59 1.00 2.58; C10 -3.81 -0.91 2.11; C11 -4.69 -1.55 3.16; H12 -5.68 -1.08 3.16; H13 -4.80 -2.62 2.98; H14 -4.23 -1.39 4.15; O15 -2.80 -1.71 1.69; O16 -2.68 4.09 1.49; Ir(s) -1.25 -1.52 0.10; Ir(s) -1.32 1.27 -0.02; Ir(s) 1.41 -1.49 0.07; Ir(s) 1.44 1.25 0.08; Ir(s) -4.03 1.21 0.08; Ir(s) -4.19 -1.52 0.09; Ir(s) -4.13 3.97 0.09; Ir(s) -1.26 3.98 0.06"}}, "run_times": ["a search for a fragment's poses with the learned potential PET-MAD (95 atoms): 1,424 s on 16 vCPUs (Intel Xeon).", "a search for a step's saddles with the learned potential PET-MAD (96 atoms): 3,298 s on 16 vCPUs (Intel Xeon).", "rev-vdW-DF2 search for a saddle and its ends in our DFT code, with the learned potential PET-MAD choosing the steps, 2 runs (96 atoms): 519 to 961 s each on 16 vCPUs (AMD EPYC).", "rev-vdW-DF2 relaxation of a slab in our DFT code (80 atoms): 58 s on 16 vCPUs (Intel Xeon).", "rev-vdW-DF2 single point on a slab in our DFT code, with a search for lower electronic states, 3 runs (80 to 96 atoms): 70 to 650 s each on 16 vCPUs (AMD EPYC, Intel Xeon).", "r²SCAN+rVV10 single point on a slab in our DFT code, with a search for lower electronic states, 2 runs (80 to 96 atoms): 261 to 335 s each on 16 vCPUs (AMD EPYC).", "optB88-vdW single point on a slab in our DFT code, with a search for lower electronic states, 2 runs (80 to 96 atoms): 65 to 203 s each on 16 vCPUs (AMD EPYC, Intel Xeon).", "RPBE single point on a slab in our DFT code, with a search for lower electronic states, 2 runs (80 to 96 atoms): 49 to 58 s each on 16 vCPUs (AMD EPYC).", "searches for saddles and their ends with a learned potential, and not DFT (96 atoms): 16 s on one shared H100.", "rev-vdW-DF2 force constants of an adsorbate by finite differences in our DFT code, 3 runs (96 atoms): 767 to 1,539 s each on 16 vCPUs (AMD EPYC, Intel Xeon)."]}